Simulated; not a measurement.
{"formula": "Ba2PtZn7", "space_group": "P-4m2", "property": "electric field gradients and quadrupole couplings", "method": {"name": "r²SCAN", "program": "dft", "known_error": "These runs use's own PAW data, which differ from the ground state's."}, "notes": ["The gradients are for atoms at rest. Vzz is the tensor's principal value of largest size. A coupling is the size of eQVzz/h, for the isotope's tabulated quadrupole moment Q (Stone, IAEA, INDC(NDS)-0833, 2021). A site's number counts its element's sites in the structure's order.", "Spin–orbit coupling is left out, which can move the gradients at and beside Pt. In our tests it moved some heavy elements' by next to nothing, and Bi's in Bi₂Se₃ by over half.", "We haven't compared a gradient at Pt with measurement, so the known error doesn't cover it."], "caution": "Some of these results are doubtful; see the notes after them.", "structure": {"cell": {"a": 4.474, "c": 10.78}, "sites": [["Ba", "2g", 0, 0.5, 0.2444], ["Pt", "1a", 0, 0, 0], ["Zn", "1b", 0.5, 0.5, 0], ["Zn", "1c", 0.5, 0.5, 0.5], ["Zn", "1d", 0, 0, 0.5], ["Zn", "2g", 0, 0.5, 0.6206], ["Zn", "2g", 0, 0.5, 0.8819]], "relaxed_in": "r²SCAN", "starting_structure": "a calculated one from the Alexandria database"}, "values": {"sites": {"Ba": {"Vzz_1e21_V_per_m2": -3.88, "asymmetry": 0.48, "isotope": "137Ba", "quadrupole_coupling_size_MHz": 22.2, "highest_NQR_line_MHz": 11.5}, "Pt": {"Vzz_1e21_V_per_m2": 10.0, "asymmetry": 0.0, "Vzz_axis": "along c"}, "Zn1": {"Vzz_1e21_V_per_m2": 0.73, "asymmetry": 0.0, "isotope": "67Zn", "quadrupole_coupling_size_MHz": 2.15, "highest_NQR_line_MHz": 0.644}, "Zn2": {"Vzz_1e21_V_per_m2": 1.14, "asymmetry": 0.0, "isotope": "67Zn", "quadrupole_coupling_size_MHz": 3.36, "highest_NQR_line_MHz": 1.01}, "Zn3": {"Vzz_1e21_V_per_m2": -0.16, "asymmetry": 0.0, "isotope": "67Zn", "quadrupole_coupling_size_MHz": 0.467, "highest_NQR_line_MHz": 0.14}, "Zn4": {"Vzz_1e21_V_per_m2": -0.45, "asymmetry": 0.05, "isotope": "67Zn", "quadrupole_coupling_size_MHz": 1.34, "highest_NQR_line_MHz": 0.4}, "Zn5": {"Vzz_1e21_V_per_m2": 2.25, "asymmetry": 0.93, "isotope": "67Zn", "quadrupole_coupling_size_MHz": 6.62, "highest_NQR_line_MHz": 1.77}}}, "ground_state": {"method": "r²SCAN", "program": "dft", "energy_above_hull_meV_per_atom": 91, "magnetic_order": "none"}, "notes_on_the_results": {"notes": ["By Löwdin's projections in the DFT code, Pt's d orbitals hold 9.35 electrons, and dxy + dx²−y² − (dxz + dyz)/2 − dz² is −0.01, with z along the axis of Vzz. These counts move charge from anions to cations, so they compare only between sites with like neighbours, and to about 0.03 electron. A positive imbalance makes Vzz more positive, but uneven p orbitals, which aren't counted, often outweigh it.", "The gradient at Pt is what is left of large parts that cancel.", "At Ba, Zn1, Zn2, Zn3, Zn4 and Zn5, a coarser mesh of k-points may change the gradient by up to a quarter, or by 0.04 × 10²¹ V/m² where it is small.", "Where the asymmetry is near 1, Vzz's sign and axis say little."]}, "run_times": {"this_property": ["r²SCAN single point with electric field gradients (10 atoms, 1,960 k-points): 82 s on 4 vCPUs (Intel Xeon).", "r²SCAN single point with electric field gradients on a coarser k-mesh as a check (10 atoms, 800 k-points): 93 s on 4 vCPUs (Intel Xeon).", "r²SCAN single point (10 atoms, 384 k-points): 47 s on 4 vCPUs (Intel Xeon).", "Together these used 15 vCPU-minutes."]}}